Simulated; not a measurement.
{"title": "A matched pair for the selective deposition of Mo: Mo(C₆H₆)₂, with SiMe₃(NMe₂) as the inhibitor, on W(110) and on Si₃N₄", "precursor": "Mo(C₆H₆)₂ [bis(benzene)molybdenum]", "inhibitor": "SiMe₃(NMe₂) [(dimethylamino)trimethylsilane]", "co-reactant": "H₂ [hydrogen]", "series": ["Selective deposition: each precursor, after SiMe₃(NMe₂) [(dimethylamino)trimethylsilane], on two surfaces. The first is bare W(110), and the second is amorphous Si₃N₄ with 4.3 NH₂ and 4.3 NH per nm²", "Selective deposition: Mo(C₆H₆)₂ [bis(benzene)molybdenum], after each inhibitor, on two surfaces. The first is bare W(110), and the second is amorphous Si₃N₄ with 4.3 NH₂ and 4.3 NH per nm²"], "method": "Plane-wave PAW DFT, on periodic slabs. Learned potentials quenched any glass and proposed the poses and paths, and r²SCAN+rVV10 refined the lowest, so it gives the structures, bond lengths and charges. The other functionals' energies are single points on those structures, with hybrids only where the slab has a gap. A lower pose or path may exist, and only a few sorts of first reaction were searched. On a layer those were up to three sorts at what is left of the surface, and one attack on the inhibitor.", "known_errors": "Such calculations failed our test of whether they predict a measured selectivity. A kinetic rule, which we fixed beforehand, turned their energies into a call of growth on one surface, on the other, or with no selectivity. It was right for 22 of 50 published cases (44%), where always saying “no selectivity” is right for 25. Of the 25 selective cases it got 6 and had 3 backwards, and it called 9 of the other 25 selective. Where all the functionals agreed it was right for 19 of 38. On 24 further cases it got 11, as does that same guess. This tests the slabs, the energies and that rule together, and says nothing of any one energy's accuracy. The simpler comparisons of rates that are given here weren't tested themselves, and neither they nor the methods' agreement should be read as a forecast of whether or where a film grows. Each surface is one small, ideal patch, which is taken to stay as it is. A rate is that of the most reactive site that was found, however scarce, so a face with few such sites can seem as reactive as one with many. Steps, grain boundaries, dirt, later reactions, the precursor's decomposition in the gas and the growth of nuclei are left out, so a ratio of first steps' rates isn't a film's selectivity. This method's transition states missed our check against measurements: r²SCAN+rVV10 put 18 of 19, mostly of small molecules on silicon and metals, lower against the gas than experiments do, and was off by 0.38 eV on average (76% of their mean size, or 3.7 decades in a rate at 250 °C), and rev-vdW-DF2 by 0.30 eV (59%). A second check judged r²SCAN+rVV10's mean errors by pass marks that we fixed beforehand. Its measurements are mostly of small molecules, and its desorptions mostly of weakly bound ones, near 200 K. The 55 free-energy barriers to desorption from metals were 22% off, mostly too high, which passes, but is no better than guessing one value for all (rev-vdW-DF2 was 30% off, mostly too low, and misses). Without Au and Ag r²SCAN+rVV10's error is 32%, which would miss. The 31 on bare oxides and graphite were 18% off, which passes (rev-vdW-DF2 was 29% off, and misses). The 20 prefactors of desorption were 1.5 decades off, mostly too high, which only just passes, but is no better than guessing one value for all. The 16 free-energy barriers to a first reaction on metals were 26% off, mostly too low, which misses (rev-vdW-DF2 was 26% off, mostly too low, and misses). The 14 free-energy barriers to a layer's decomposition on metals were 51% off, mostly too high, which misses, and is no better than guessing one value for all (rev-vdW-DF2 was 50% off, and misses). The worst was four times too high, in a perfect layer that left its fragments no free site, and 3 more layers gave no value. The 10 chances that a precursor reacts at a collision were 4.2 decades off, too high in 8, which misses, and is no better than guessing one value for all (rev-vdW-DF2 was 4.0 decades off, too high in 8, and misses). About half of those references are our estimates from the dose that saturates a face, whereas the calculation is for its best site. The 12 chances that H₂ or CH₄ reacts at a collision with a metal were 1.6 decades off, too high in 12, which passes (rev-vdW-DF2 was 1.0 decades off, too high in 10, and passes). The 43 full layers' densities were 27% off, which misses. On metals the outcome was right for 42 of 43 molecules that react on heating, and 18 of 27 that leave whole, which misses. Another 5 of its slowest cases hadn't ended. No rate was checked for a precursor of Mo, Ru or Hf, on a native oxide, or for any precursor on a layer. The Si₃N₄ slab isn't in its lowest form. The values here count from the slab as it was prepared, unless they say otherwise.", "definitions": "Energies are electronic ones, in eV, with no zero-point term. A binding energy, a top and a reaction energy count from the surface and the molecule apart, and are negative where they lie lower. A reaction's top is its highest saddle, or what stands in for one, and its products may lie higher still. Its barrier is that top above the whole molecule's bound state, as it's given. No barrier was searched between that state and the gas or a path's start, so the desorption barrier is taken as the binding's size. A reaction's values are those of the site where its path was followed, and its product may lie lower at another. A table of the fastest reaction's rates takes each method's own fastest at each temperature. But on a layer each reaction's way in from the gas was followed too, and gives the top where it's the harder step. A layer's loss counts from the intact layer, with any co-reactant apart. It's that of one of the better-held molecules, so a weaker one may go sooner, and the last ones later. A method that has no value for it is given r²SCAN+rVV10's in the fates. Those and the uptakes are a freshly dosed layer's, before any co-reactant. A star marks what is bound to the surface, and ·H a molecule or ligand that has taken up a hydrogen.", "rates": {"about": "Rates are by transition-state theory, from each named method's energies on r²SCAN+rVV10's structures, with a value for each temperature. The spread is the range of the methods' logarithms. rev-vdW-DF2 and optB88-vdW are close kin, so their agreement shows little. Gases are ideal, with their translation, rigid rotation, symmetry number and spin. Calculated vibrations are r²SCAN+rVV10's harmonic ones, of the whole molecule and of the surface's light atoms that it engages. A small imaginary one counts as real, and any under 50 cm⁻¹ is raised to that. Estimated vibrations come from a rule of ours, which turns a gas's rigid motions into soft vibrations and is fitted to calculated ones, so their prefactors are only typical ones. On 919 calculated states, most of them outside that fit, it misses the free energy's thermal part by 12% on average (about 13-fold in a rate at 280 °C), and by far more with bulky ligands, so it's shifted to match a like calculated state where there is one. For a bulky precursor that is bonded or reacting on an insulator's layer, that shift instead comes from fits of ours to how tightly its structure is held, made on about 4,000 calculated states. With each face left out in turn, they miss those states' thermal part by 5% on average (about threefold in a rate at 250 °C). They're less sure in the most crowded states, and at a top that is no saddle. On a conductor's layer the same fits are used, and are less sure, since they were made on insulators. They're corrected there by half of their mean miss on the clean face, for that precursor or else for others. Every site is taken to cover 0.2 nm², to match the calculated one, to ignore its neighbours and to trap each molecule that strikes it while it's empty. Desorption follows from that by detailed balance. “At once” marks a constant over kT/h, about 10¹³ s⁻¹, where this theory fails and no spread is given. A reaction's rate is how fast an unreacted site is converted for good, if that were its only reaction. A product can fall back until its by-product leaves, or until a further step uses it up, which is assumed to take a second. Only the time that a site spends unreacted is counted, so a rate can exceed that step's. A layer's group that leaves as a molecule counts as lost only once it's in the gas. An H atom that splits off an arriving molecule on a metal is assumed not to return. The rate includes the wait for a molecule, so it can't exceed the collisions, and methods that all reach that limit may still differ on the barrier. Tunnelling, other conformers and a weakly bound molecule's free gliding are left out, so the spread isn't the whole error. These are single steps on an ideal face, and not rates of growth.", "celsius": [150, 250, 350], "pressures_Pa": {"precursor": 10, "inhibitor": 100, "co-reactant": 100}}, "surfaces": {"W(110)": {"is": "bare W(110)", "work_function_eV": {"r²SCAN+rVV10": 4.99}}, "Si₃N₄": {"is": "amorphous Si₃N₄ with 4.3 NH₂ and 4.3 NH per nm²", "note": "This is one patch of 1.2 nm² of one glass, whose sites differ from each other and from other patches'. Its top has tetrahedra that share an edge, which may be unusually reactive.", "slab's_band_edges_from_the_vacuum_eV": {"r²SCAN+rVV10": {"highest_filled": -4.53, "lowest_empty": -0.76}, "HSE06-D3(BJ)": {"highest_filled": -5.15, "lowest_empty": -0.75}}}}, "precursor_on_the_clean_surfaces": {"W(110)": {"cell": "1.13 nm², 64 atoms before the gas, 3×3 k-points and 510 eV", "doubts": ["Some of these results are doubtful; see the notes after them."], "whole_molecule": {"held_by": "4 bonds between its Mo and the face's W and 14 bonds between its C and the face's W", "shortest_distances_Å": {"its Mo to the face's W": 2.55, "its C to the face's W": 2.08}, "its_most_stretched_bond": "Mo–C, by 82%", "bader_charge_of_the_bound_molecule_e": -2.24, "binding_energy_eV": {"r²SCAN+rVV10": -5.24, "rev-vdW-DF2": -4.55, "optB88-vdW": -4.1, "spread": "1.14 eV (22%)"}, "vibrations": "calculated", "desorption": {"log10_prefactor_per_second_at_250_C": 19.2, "log10_rate_constant_per_second": {"r²SCAN+rVV10": [-45.0, -32.7, -24.4], "rev-vdW-DF2": [-36.8, -26.0, -18.8], "optB88-vdW": [-31.5, -21.8, -15.2], "spread": [13.5, 10.9, 9.2]}}}, "fastest_reaction_by_r²SCAN+rVV10_at_250_C": {"equation": "Mo(C₆H₆)₂ → C₁₂H₁₁Mo* + H*, by C–H scission", "doubts": ["Its top is the highest structure on the lowest way through all that DFT's search calculated, and may be no true saddle.", "Some of these results are doubtful; see the notes after them."], "sort": "scission of one of its C–H bonds", "lengths_at_its_top_Å": {"C–H, parting": 1.74}, "bader_charge_of_the_gas's_atoms_at_its_end_e": -2.88, "reaction_energy_eV": {"r²SCAN+rVV10": -5.41, "rev-vdW-DF2": -4.67, "optB88-vdW": -4.19, "spread": "1.22 eV (23%)"}, "vibrations": "calculated", "log10_prefactor_per_second_at_250_C": 13.7, "notes_on_the_results": {"doubts": ["An approximate top stands in for its transition state, so its rate is rough. By r²SCAN+rVV10 at 250 °C its H could return within a second, so its rate holds only if that H is carried off.", "On its path the molecule comes near its periodic image, so the values include that contact."]}}, "other_reactions": [{"equation": "Mo(C₆H₆)₂ → Mo(C₆H₆)* + C₆H₆*", "doubts": ["Some of these results are doubtful; see the notes after them."], "r²SCAN+rVV10": {"reaction_energy_eV": -5.5}, "notes_on_the_results": {"doubts": ["One of its bonds parts where no saddle was located, so its saddle is that of another stage.", "On its path the molecule comes near its periodic image, so the values include that contact."]}}], "notes_on_the_results": {"doubts": ["The bound molecule comes within 2.2 Å of its periodic image, so its energy includes that contact.", "The bound molecule has a bond far longer than in the gas (Mo–C, by 82%), so it's only loosely called whole. Its binding, and the barriers that count from it, are those of a molecule that has already opened or partly come apart."]}}, "Si₃N₄": {"cell": "1.16 nm², 105 atoms before the gas, 1×1 k-points and 510 eV", "whole_molecule": {"held_by": "no bond or hydrogen bond, going by distances", "shortest_distances_Å": {"its Mo to the face's H": 2.92}, "bader_charge_of_the_bound_molecule_e": 0.01, "binding_energy_eV": {"r²SCAN+rVV10": -0.83, "rev-vdW-DF2": -0.71, "optB88-vdW": -0.92, "HSE06-D3(BJ)": -0.93, "ωB97M-V": -0.94, "spread": "0.23 eV (28%)"}, "vibrations": "calculated", "desorption": {"log10_prefactor_per_second_at_250_C": 16.7, "log10_rate_constant_per_second": {"r²SCAN+rVV10": [8.2, 9.9, 10.9], "rev-vdW-DF2": [9.6, 11.0, 11.9], "optB88-vdW": [7.1, 8.9, 10.2], "HSE06-D3(BJ)": [7.0, 8.8, 10.1], "ωB97M-V": [6.9, 8.8, 10.1], "spread": [2.7, 2.2, 1.8]}}}, "fastest_reaction_by_r²SCAN+rVV10_at_250_C": {"equation": "Mo(C₆H₆)₂ → Mo(C₆H₆)* + C₆H₆", "doubts": ["Some of these results are doubtful; see the notes after them."], "sort": "loss of its C₆H₆ to the gas", "lengths_at_its_top_Å": {"Mo–C, parting": 4.66, "Mo–N, forming": 2.37}, "reaction_energy_with_the_by_product_in_the_gas_eV": {"r²SCAN+rVV10": 0.9, "rev-vdW-DF2": 0.91, "optB88-vdW": 0.74, "HSE06-D3(BJ)": 0.77, "spread": "0.17 eV (19%)"}, "desorption_barrier_of_the_by_product_eV": {"r²SCAN+rVV10": 0.53, "rev-vdW-DF2": 0.45, "optB88-vdW": 0.62, "HSE06-D3(BJ)": 0.59, "spread": "0.17 eV (32%)"}, "vibrations": "calculated", "log10_prefactor_per_second_at_250_C": 12.5, "notes_on_the_results": {"doubts": ["Its saddle is very loose, or another motion's."]}}, "other_reactions": [{"equation": "N–H* + Mo(C₆H₆)₂ → N–Mo(C₆H₆)(C₆H₆·H)*", "doubts": ["Its top is the highest structure on the lowest way through all that DFT's search calculated, and may be no true saddle."], "r²SCAN+rVV10": {"reaction_energy_eV": 0.22}, "notes_on_the_results": {"doubts": ["At 250 °C its product mostly falls back."]}}]}}, "inhibitor_on_the_clean_surfaces": {"W(110)": {"cell": "1.13 nm², 64 atoms before the gas, 3×3 k-points and 510 eV", "whole_molecule": {"held_by": "1 bond between its N and the face's W", "shortest_distances_Å": {"its N to the face's W": 2.41}, "its_most_stretched_bond": "Si–N, by 6%", "bader_charge_of_the_bound_molecule_e": -0.08, "binding_energy_eV": {"r²SCAN+rVV10": -1.38, "rev-vdW-DF2": -1.11, "optB88-vdW": -1.14, "spread": "0.27 eV (20%)"}, "vibrations": "calculated", "desorption": {"log10_prefactor_per_second_at_250_C": 19.1, "log10_rate_constant_per_second": {"r²SCAN+rVV10": [3.1, 6.2, 8.3], "rev-vdW-DF2": [6.4, 8.8, 10.5], "optB88-vdW": [6.1, 8.6, 10.2], "spread": [3.3, 2.6, 2.2]}}}, "fastest_reaction_by_r²SCAN+rVV10_at_250_C": {"equation": "SiMe₃(NMe₂) → C₅H₁₄NSi* + H*, by C–H scission", "doubts": ["Some of these results are doubtful; see the notes after them."], "sort": "scission of one of its C–H bonds", "lengths_at_its_top_Å": {"C–H, parting": 1.39}, "bader_charge_of_the_gas's_atoms_at_its_end_e": -1.13, "reaction_energy_eV": {"r²SCAN+rVV10": -2.61, "rev-vdW-DF2": -2.16, "optB88-vdW": -2.03, "spread": "0.58 eV (22%)"}, "vibrations": "calculated", "log10_prefactor_per_second_at_250_C": 12.1, "notes_on_the_results": {"doubts": ["Its reaction energy is that of a lower form of the product, to which no way was calculated."]}}, "other_reactions": [{"equation": "SiMe₃(NMe₂) → SiMe₃* + NMe₂*", "doubts": ["Some of these results are doubtful; see the notes after them."], "r²SCAN+rVV10": {"reaction_energy_eV": -2.57}, "notes_on_the_results": {"doubts": ["No path was found.", "On its path the molecule comes near its periodic image, so the values include that contact."]}}]}, "Si₃N₄": {"cell": "1.16 nm², 105 atoms before the gas, 1×1 k-points and 510 eV", "whole_molecule": {"held_by": "1 hydrogen bond between its N and the face's H", "shortest_distances_Å": {"its N to the face's H": 2.12}, "bader_charge_of_the_bound_molecule_e": 0.01, "binding_energy_eV": {"r²SCAN+rVV10": -0.71, "rev-vdW-DF2": -0.63, "optB88-vdW": -0.85, "HSE06-D3(BJ)": -0.76, "ωB97M-V": -0.79, "spread": "0.22 eV (31%)"}, "vibrations": "calculated", "desorption": {"log10_prefactor_per_second_at_250_C": 17.7, "log10_rate_constant_per_second": {"r²SCAN+rVV10": [10.6, 12.0, 12.9], "rev-vdW-DF2": [11.5, 12.8, "at once"], "optB88-vdW": [9.0, 10.7, 11.8], "HSE06-D3(BJ)": [10.0, 11.5, 12.5], "ωB97M-V": [9.7, 11.3, 12.3], "spread": [2.5, 2.1, null]}}}, "fastest_reaction_by_r²SCAN+rVV10_at_250_C": {"equation": "N–H* + SiMe₃(NMe₂) → N–SiMe₃* + HNMe₂", "sort": "exchange of its NMe₂ with the face's N–H", "lengths_at_its_top_Å": {"N–H, parting": 1.58, "H–N, forming": 1.1, "Si–N, forming": 2.41}, "reaction_energy_with_the_by_product_in_the_gas_eV": {"r²SCAN+rVV10": -0.42, "rev-vdW-DF2": -0.34, "optB88-vdW": -0.43, "HSE06-D3(BJ)": -0.54, "ωB97M-V": -0.44, "spread": "0.20 eV (48%)"}, "desorption_barrier_of_the_by_product_eV": {"r²SCAN+rVV10": 0.5, "rev-vdW-DF2": 0.45, "optB88-vdW": 0.59, "HSE06-D3(BJ)": 0.53, "ωB97M-V": 0.55, "spread": "0.14 eV (28%)"}, "vibrations": "calculated", "log10_prefactor_per_second_at_250_C": 11.4}}}, "inhibitor_layers": {"W(110)": {"form": "a layer of SiC₅H₁₄N from SiMe₃(NMe₂), held by C–W and N–W bonds (SiMe₃(NMe₂) → SiC₅H₁₄N* + ½ H₂)", "molecules_in_the_cell": 3, "molecules_per_nm2": 2.0, "height_Å": 5.4, "bonds_to_the_face": {"Si–W": {"for_each_molecule": 0.3, "mean_Å": 3.18}, "C–W": {"for_each_molecule": 2.3, "mean_Å": 2.36}, "N–W": {"for_each_molecule": 1.0, "mean_Å": 2.4}}, "share_of_the_face_hidden_from_above": 0.84, "widest_opening_from_above_Å": 1.4, "widest_opening_with_one_missing_Å": 7.0, "energy_of_adding_the_first_eV": {"r²SCAN+rVV10": -1.63, "rev-vdW-DF2": -1.39, "optB88-vdW": -1.34, "spread": "0.29 eV (18%)"}, "loss_by_heat": {"equation": "C₅H₁₄NSi* → CH₂* + C₄H₁₂NSi*", "doubts": ["Only the scission of one of each molecule's Si–C bonds was searched. Its other bonds may part far sooner.", "Some of these results are doubtful; see the notes after them."], "reaction_energy_eV": {"r²SCAN+rVV10": -0.3, "rev-vdW-DF2": -0.24, "optB88-vdW": -0.12, "spread": "0.18 eV (60%)"}, "vibrations": "calculated and estimated", "log10_rate_of_crossing_its_top_per_molecule_per_second": {"r²SCAN+rVV10": [10.7, 11.0, 11.3], "rev-vdW-DF2": [10.5, 10.9, 11.1], "optB88-vdW": [9.7, 10.2, 10.6], "spread": [1.0, 0.8, 0.7]}, "notes_on_the_results": {"doubts": ["By r²SCAN+rVV10 at 250 °C its product mostly falls back, so its rate of crossing is an upper limit on its decomposing by this path.", "In C₅H₁₄NSi* → CH₂* + C₄H₁₂NSi* nothing was followed to the gas. Its products lie where the path ended, which may be far above their lowest places. So the molecule may decompose nearly as fast as it crosses that top."]}}, "loss_by_H₂": {"equation": "C₅H₁₄NSi* + H₂ → SiMe₃(NMe₂) + H*", "doubts": ["Some of these results are doubtful; see the notes after them."], "reaction_energy_with_the_by_product_in_the_gas_eV": {"r²SCAN+rVV10": 0.5, "rev-vdW-DF2": 0.46, "optB88-vdW": 0.57, "spread": "0.11 eV (22%)"}, "vibrations": "calculated", "log10_rate_per_molecule_per_second": {"r²SCAN+rVV10": [-5.7, -1.5, 0.9], "rev-vdW-DF2": [-3.8, -0.5, 1.5], "optB88-vdW": [-4.0, -0.6, 1.6], "spread": [1.9, 1.0, 0.7]}, "notes_on_the_results": {"doubts": ["Its path passes through a minimum at -1.58 eV in r²SCAN+rVV10, and its rate includes the wait there, with another state's vibrations standing in for that minimum's.", "Its saddle is very loose, or another motion's.", "The layer is crowded, in that its weakest molecule gains 0.3 eV less than a lone one in r²SCAN+rVV10. Any one molecule's loss can relieve that, so a fast loss may only thin the layer."]}}}, "Si₃N₄": {"no_layer": "No layer was built, since by r²SCAN+rVV10 the whole molecule leaves within a second even at 100 °C, and no reaction that was found would leave a lasting product within an hour at 1 kPa and up to 400 °C."}}, "precursor_on_a_full_layer": {"W(110)": {"note": "These take the layer as given, though r²SCAN+rVV10 doesn't show it to stay at 150 or 250 or 350 °C.", "cell": "1.48 nm², with 147 atoms in the slab and its layer, 2×2 k-points and a cutoff of 510 eV", "doubts": ["Some of these results are doubtful; see the notes after them."], "not_searched": ["No attack on the inhibitor was searched, since none of the usual sorts suits it and this precursor.", "The products of scission of its Mo–C₆H₆ bond didn't keep their bonds as DFT relaxed them."], "whole_molecule": {"held_by": "no bond or hydrogen bond, going by distances", "shortest_distances_Å": {"its H to an inhibitor's H": 2.25}, "height_of_its_Mo_above_the_undisturbed_layer's_highest_heavy_atom_Å": 2.7, "bader_charge_of_the_bound_molecule_e": 0.01, "binding_energy_eV": {"r²SCAN+rVV10": -0.53, "rev-vdW-DF2": -0.45, "optB88-vdW": -0.67, "spread": "0.22 eV (42%)"}, "vibrations": "estimated", "desorption": {"log10_prefactor_per_second_at_250_C": 16.4, "log10_rate_constant_per_second": {"r²SCAN+rVV10": [11.4, 12.4, 13.0], "rev-vdW-DF2": [12.4, "at once", "at once"], "optB88-vdW": [9.8, 11.1, 11.9], "spread": [2.6, null, null]}}}, "notes_on_the_results": {"doubts": ["The whole precursor also has a lower state between the inhibitors. In r²SCAN+rVV10 it lies at -0.69 eV from the gas, and a held structure on that way in at +0.41. The rates don't wait in it, and so may be too high where it's cool."]}}}, "precursor_on_a_layer_with_one_molecule_missing": {"W(110)": {"note": "These take the layer as given, though r²SCAN+rVV10 doesn't show it to stay at 150 or 250 or 350 °C.", "cell": "1.48 nm², with 126 atoms in the slab and its layer, 2×2 k-points and a cutoff of 510 eV", "not_searched": ["No further reaction was searched, since in the learned potential the precursor reacts freely with the face itself."], "whole_molecule": {"held_by": "bonding of its C to the face's W, bonding of its Mo to the face's W and bonding of its H to the face's W", "shortest_distances_Å": {"its Mo to the face's W": 2.82, "its C to the face's W": 2.13}, "height_of_its_Mo_above_the_undisturbed_layer's_highest_heavy_atom_Å": -2.4, "bader_charge_of_the_bound_molecule_e": -1.84, "binding_energy_eV": {"r²SCAN+rVV10": -3.51, "rev-vdW-DF2": -2.99, "optB88-vdW": -2.75, "spread": "0.76 eV (22%)"}, "vibrations": "estimated", "desorption": {"log10_prefactor_per_second_at_250_C": 19.3, "log10_rate_constant_per_second": {"r²SCAN+rVV10": [-23.3, -15.1, -9.6], "rev-vdW-DF2": [-17.1, -10.1, -5.4], "optB88-vdW": [-14.2, -7.8, -3.5], "spread": [9.1, 7.3, 6.1]}}}, "fastest_reaction_by_r²SCAN+rVV10_at_250_C": {"equation": "Mo(C₆H₆)₂ → C₁₂H₁₁Mo* + H*, by C–H scission", "sort": "scission of one of its C–H bonds", "lengths_at_its_top_Å": {"C–H, parting": 1.44}, "reaction_energy_eV": {"r²SCAN+rVV10": -4.02, "rev-vdW-DF2": -3.45, "optB88-vdW": -3.22, "spread": "0.80 eV (20%)"}, "vibrations": "estimated"}}}, "comparison": {"about": "These are calculated steps on ideal slabs, and no forecast of whether or where a film grows, even where the methods agree. A rule that we built on such steps called 22 of 50 published cases of selective deposition rightly (44%), where always saying “no selectivity” gets 25. What follows comes from the same states as the rates above. The precursor's uptake is how often an empty site gains it for at least a second. Where the bound molecule stays that long, every collision is assumed to count, less any that a calculated saddle before that state turns back. Otherwise it's the collisions times the chance of its likeliest reaction that leaves its central atom there. It has a range where a product can fall back or carry that atom off, or where the whole molecule, if it ignored its neighbours, would fill most sites but leaves within a second, as the further step that uses that state up takes a second or no time. Where r²SCAN+rVV10 has a by-product leave within that second, its calculated exit is the further step, and gives no range. By our own criterion the inhibitor stays where a lone molecule takes the layer's form within 100 s at 100 Pa, and then can't return to the gas within a second. A form that loses an H to a metal, or an acidic one to a bare metallic nitride's N or a metal's adsorbed O (whose hop to the metal is assumed), stays instead unless it's over 0.2 eV uphill in free energy, with that H adsorbed or gone as H₂ at 0.1 Pa, and always where we lack the H's energy. The layer is then taken to be complete, unless heat removes one of its molecules, or takes one over the top of a scission on a metal (other than a β hydrogen's), within a second, which may only thin it, and the precursor then has no rate. Nor has it where a form that wouldn't last crosses such a top, or loses one of two fragments other than H, sooner than it returns to the gas. Otherwise, where no form stays the surface is taken to be clean, though a few molecules may still break there, and where only another form does, whose layer wasn't calculated, the precursor has no rate. A layer is full by our own cut-off on what a further molecule gains, and a missing molecule's site is as it was before the inhibitor came. Further bonds, cross-links and reactions of a molecule's leftover ligands are left out, and only a few sorts of loss were searched. A form that has given off a by-product is assumed not to return, though on a hydroxylated oxide it might, by taking a neighbouring OH's proton.", "the_inhibitor's_fate": {"W(110)": {"note": "These leave out a possible way of decomposing, which wasn't searched.", "r²SCAN+rVV10": ["thins or decomposes", "thins or decomposes", "thins or decomposes"], "rev-vdW-DF2": ["thins or decomposes", "thins or decomposes", "thins or decomposes"], "optB88-vdW": ["thins or decomposes", "thins or decomposes", "thins or decomposes"]}, "Si₃N₄": {"r²SCAN+rVV10": ["reacts too slowly to stay", "reacts too slowly to stay", "reacts too slowly to stay"], "rev-vdW-DF2": ["reacts too slowly to stay", "reacts too slowly to stay", "reacts too slowly to stay"], "optB88-vdW": ["reacts too slowly to stay", "reacts too slowly to stay", "reacts too slowly to stay"], "HSE06-D3(BJ)": ["reacts too slowly to stay", "reacts too slowly to stay", "reacts too slowly to stay"], "ωB97M-V": ["reacts too slowly to stay", "reacts too slowly to stay", "reacts too slowly to stay"]}}, "log10_of_the_precursor's_uptake_on_W(110)_over_that_on_Si₃N₄": {"without the inhibitor": {"r²SCAN+rVV10": ["16.8 to 20.4", "14.5 to 17.4", "13.0 to 15.2"], "rev-vdW-DF2": ["18.0 to 21.6", "15.6 to 18.3", "13.9 to 16.0"], "optB88-vdW": ["15.0 to 17.5", "13.1 to 15.0", "11.8 to 13.3"], "spread": [4.1, 3.3, 2.7]}}, "at_250_C": {"the inhibitor": "By r²SCAN+rVV10, on W(110) the inhibitor thins or decomposes, and on Si₃N₄ it reacts too slowly to stay. On W(110) heat breaks up a better-held molecule of the layer in very roughly 10^-11 s (C₅H₁₄NSi* → CH₂* + C₄H₁₂NSi*, -0.3 eV), though its fragments may rejoin. What that leaves can differ from the calculated gap. On W(110) H₂ removes a better-held molecule of the layer in very roughly 10^2 s (C₅H₁₄NSi* + H₂ → SiMe₃(NMe₂) + H*, +0.5 eV), which may only thin it, as it's crowded. What that leaves can differ from the calculated gap.", "without the inhibitor": "By r²SCAN+rVV10, on W(110) the precursor binds by 5.2 eV and stays, and is assumed to be taken up at every collision, which is an upper limit, as any barrier on its way in is left out. On W(110) its bound state already has a bond far longer than in the gas, and so is partly reacted. On Si₃N₄ the precursor is taken up by reacting (Mo(C₆H₆)₂ → Mo(C₆H₆)* + C₆H₆), at under 10^-10 s⁻¹. On Si₃N₄ that reaction may have an easier way than the one that is given, so the rate may be too low. Its calculated uptake is at least tenfold faster on W(110) by all 3 methods."}}, "run_times": {"about": "Measured hours of all the calculations that this pair draws on, most of which other records share. A card is a GPU.", "programs": ["dft", "dft", "PET-MAD-S 1.6.0", "simple-dftd3 1.7"], "r²SCAN+rVV10": {"core_hours": 1676.42, "card_hours": 0.58}, "rev-vdW-DF2": {"core_hours": 154.52}, "optB88-vdW": {"core_hours": 126.86}, "HSE06-D3(BJ)": {"core_hours": 0.23, "card_hours": 0.09}, "ωB97M-V": {"core_hours": 0.1, "card_hours": 0.15}, "searches, and other runs": {"core_hours": 460.53, "card_hours": 0.28}}}